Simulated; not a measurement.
{"subject": "A step of wet etching: the Si–P bond of SiH₂(OH)–PH₂, attacked in water by peracetic acid, as an oxidant, with 3 further water molecules", "context": "The cluster is a free molecule that stands for one site of phosphorus-doped silicon, with no lattice to hold it. The etchant is met in mixtures of HF, H₂O₂ and acetic acid. Clusters and etchants are crossed systematically, so this needn't be a workable etch, and one step's rate isn't a film's etch rate.", "cluster_smiles": "O[SiH2:1][PH2:2]", "etchant_smiles": "[OH:3][O:4]C(C)=O", "numbered_atoms": "1 is the centre, 2 leaves it, and 3 or an atom like it attacks, and parts from 4. Protons on N, O, S and halogens are free to move, so the names are of the starting forms.", "total_charge": 0, "method": {"search": "A learned potential (OrbMol-v2), with a correction for the solvent that we fitted to DFT, searched at random for the complexes, intermediates and saddles, with protons passing directly or by way of the other molecules. It kept only paths on which the named etchant breaks the named bond, though a water may bind the centre too, and which leave the cluster's other bonds whole. So an attack by another of the molecules, on another bond or on a capping group may be faster. Most of that search ran on a quicker network that we taught to copy the potential, which then refined the lowest. A further search sought only a 1,2-shift, in which the oxidant's O binds one end of the bond, and the other end moves on to it as the oxidant splits. All structures are closed shells, so no path by way of radicals, or of the solid's own electrons and holes, was searched.", "structures_and_vibrations": "B3LYP-D4 in PySCF, in a C-PCM continuum of water with SMD's radii (but at least 2 Å for metals), then converged the lowest candidates, followed each saddle downhill to both its ends by relaxations in short steps, and gave the vibrations, by differences of its forces. Its basis is def2-SVP on H to F, and def2-TZVP on heavier atoms without the main groups' f functions, with diffuse functions on N, chalcogens and halogens. Every structure, vibration and energy here is from DFT or beyond. ", "energies": "Final energies are single points by PySCF, in the def2-TZVPD basis with density fitting, in SMD's continuum of water at 25 °C, with SMD18's radii for Br and I and at least 2 Å for each metal. Elements past Kr have def2's scalar-relativistic core potentials, and there is no other relativity, no spin–orbit coupling and no counterpoise correction. The second continuum is C-PCM, with 1.2 times the van der Waals radii (1.32 Å for H, and at least 2.4 Å for metals) and no surface tensions. The values in a vacuum are on the same structures. There most ions with two or more negative charges don't bind their last electrons, which only the basis holds in. CCSD(T) is a composite estimate of its basis limit in a vacuum, with ωB97M-V's solvation energy added: Hartree–Fock in quadruple zeta, MP2's correlation extrapolated from triple and quadruple zeta (both by PySCF), and Psi4's DLPNO-CCSD(T) less its local MP2 in triple zeta, with its normal cut-offs, but for a tight one on pairs and looser ones on triples. The bases are jun-cc-pV(n+d)Z for H, B to F and Al to Cl, cc-pwCVnZ for the d block, and aug-cc-pwCVnZ less its highest diffuse shell for the heavier p block, with core potentials from Cu on. The d block's outer cores and the heavier p block's d shells are correlated, and other cores are frozen. On 14 small reactions of ours, the local approximation was 0.014 eV (0.6% of their mean size) from canonical CCSD(T) on average, and at most 0.04 eV (3%), and bound every complex a little too weakly.", "charges_and_bond_orders": "Charges, Wiberg's bond orders (both in intrinsic atomic orbitals) and frontier levels are ωB97M-V's in SMD. Atoms are numbered by their lines in that point's own structure, and angles are in degrees.", "free_energies": "A free energy adds to each method's energy the zero-point and thermal terms of a rigid rotor and harmonic oscillator, with Grimme's free-rotor entropy for soft modes, at 1 mol/L. Each state is the lowest arrangement that was found for it, with no symmetry number or entropy of conformers, so values are for one bond. Changes of conformer and of hydrogen bonds, the moves of protons away from an intermediate's centre or within the reactants' and products' complexes, and a metal's uptake of water are all taken to be fast.", "barriers_and_rates": "The barrier is the largest rise in free energy along the path, from the separate reactants, their complex, or any intermediate that is reached before that rise's top. B3LYP-D4, with estimated thermal terms, judges which minima off the path are so reached. But where such a minimum seemed deep enough to raise the barrier, and its way in lay within about 30 kJ/mol of that top, ωB97M-V at 25 °C settles it for all methods. Every method's barrier is along the path that is lowest by ωB97M-V, which needn't be its own lowest. Rates are Eyring's, with no tunnelling or recrossing. The continuum is that of pure water at 25 °C at every temperature, which is a rough stand-in for a hot or concentrated bath, and its own entropy is counted in the energy. Bringing molecules together costs a gas's entropy here, so a barrier from the separate reactants probably grows too fast with temperature, by roughly 15 kJ/mol in 100 K, and these rates give no reliable activation energy."}, "known_errors": "These calculations missed their check against measurements, in every method. On 31 measured rates of molecules in water, ωB97M-V's barriers are 13 kJ/mol (17%) off on average, which is over a hundredfold in rate. It orders 49 of 53 clearly different pairs of molecules' rates rightly, but its differences are about as far off as the measured ones are large. Against 19 etch rates of Si, Ge and their compounds, each taken as one site's barrier, it's 27 kJ/mol (30%) off, and orders only 16 of 21 clear pairs rightly, so it doesn't predict selectivities. Its 22 activation energies are 30 kJ/mol (51%) too low on average. No molecule tested an oxidation, fluoride's attack on Si, or any bond of Si or Ge but Si–O, and nothing tested HfO₂, ZrO₂, a low-k film or any III–V compound but AlN. In our oxidations by peroxides, ωB97M-V is on average 14 kJ/mol (about 12% of the barrier) above CCSD(T) at 100 highest saddles whose O–O is over 1.7 Å, by up to 49, but on average level with it at 292 shorter ones. So a barrier with a long O–O is probably too high, and its choice between two mechanisms with unlike O–O lengths is unreliable. The products' complex is the lowest oxidised form that was found, which may lie further steps beyond the last saddle. In our own tests, three new searches in place of the one, with an earlier and less thorough way of following them up, moved 102 barriers by 4 kJ/mol (6%) on average, 13 of them by over 10, and by at most 26. Converging and vibrating the structures again in a triple-zeta basis on every atom moved 21 smaller cases' barriers by 1.2 kJ/mol (1.4%) on average, and by at most 4. The forces leave out the grid's response. Adding it, on a finer grid, moved 34 structures' free energies by 0.3 kJ/mol on average (0.4% of a typical barrier), and by at most 3.", "separate_reactants": {"about": "The zero of every level is the cluster alone at 1 mol/L, and the etchant together with its waters at 1 mol/L, each in the continuum.", "cluster": {"centre": "Si2", "centre's_charge": 1.01, "centre's_neighbours": [{"atoms": "Si2–P3", "group": "PH₂, which leaves", "length_ang": 2.26, "bond_order": 0.98, "charge": -0.17}, {"atoms": "Si2–O1", "group": "OH", "length_ang": 1.663, "bond_order": 0.74, "charge": -0.91, "hydrogen_bonds_accepted": 0, "angle_from_the_leaving_atom": 115}, {"atoms": "Si2–H5", "group": "H", "length_ang": 1.486, "bond_order": 0.89, "charge": -0.18, "angle_from_the_leaving_atom": 107}, {"atoms": "Si2–H6", "group": "H", "length_ang": 1.48, "bond_order": 0.92, "charge": -0.16, "angle_from_the_leaving_atom": 109}], "highest_filled_eV": -9.436, "lowest_empty_eV": 1.012}, "etchant_with_its_waters": {"molecules": "C₂H₄O₃ + 3 H₂O", "highest_filled_eV": -11.032}}, "mechanism": "oxidation in several steps", "lowest_path_found": [{"point": "the reactants' complex", "molecules": "C₂H₄O₃ + SiH₅PO + 3 H₂O", "free_energy_at_25_C_kJ_per_mol": {"ωB97M-V": 17.4, "PBE0-D3(BJ)": 14.9, "r²SCAN-D4": 15.3, "LC-ωPBE-D3(BJ)": 16.8, "ωB97M-V in C-PCM": 27.6}, "energy_without_thermal_terms_by_ωB97M-V_kJ_per_mol": -33.9, "centre": "Si2", "centre's_charge": 0.99, "centre's_neighbours": [{"atoms": "Si2–P3", "group": "PH₂, which leaves", "length_ang": 2.26, "bond_order": 0.98, "charge": -0.17}, {"atoms": "Si2–O1", "group": "OH", "length_ang": 1.659, "bond_order": 0.74, "charge": -0.9, "hydrogen_bonds_accepted": 1, "angle_from_the_leaving_atom": 115}, {"atoms": "Si2–H13", "group": "H", "length_ang": 1.481, "bond_order": 0.92, "charge": -0.16, "angle_from_the_leaving_atom": 109}, {"atoms": "Si2–H14", "group": "H", "length_ang": 1.486, "bond_order": 0.9, "charge": -0.17, "angle_from_the_leaving_atom": 107}], "imaginary_modes_counted_as_real_per_cm": ["29i"]}, {"point": "saddle 1", "what": "Between the two ends of its descents, P3–O4 forms and O4–O5 breaks.", "unstable_mode_per_cm": "488i", "that_mode_mostly_changes": ["O4–O5", "P3–O4"], "free_energy_at_25_C_kJ_per_mol": {"ωB97M-V": 93.5, "PBE0-D3(BJ)": 74.1, "r²SCAN-D4": 46.4, "LC-ωPBE-D3(BJ)": 110.4, "ωB97M-V in C-PCM": 92.1}, "energy_without_thermal_terms_by_ωB97M-V_kJ_per_mol": 44.0, "centre": "Si2", "centre's_charge": 1.02, "centre's_neighbours": [{"atoms": "Si2–P3", "group": "PH₂(O), which leaves", "length_ang": 2.277, "bond_order": 0.91, "charge": -0.03}, {"atoms": "Si2–O1", "group": "OH", "length_ang": 1.646, "bond_order": 0.78, "charge": -0.94, "hydrogen_bonds_accepted": 0, "angle_from_the_leaving_atom": 109}, {"atoms": "Si2–H13", "group": "H", "length_ang": 1.48, "bond_order": 0.91, "charge": -0.16, "angle_from_the_leaving_atom": 112}, {"atoms": "Si2–H14", "group": "H", "length_ang": 1.485, "bond_order": 0.89, "charge": -0.18, "angle_from_the_leaving_atom": 106}], "other_changing_bonds": [{"atoms": "P3–O4", "length_ang": 2.408, "bond_order": 0.24}, {"atoms": "O4–O5", "length_ang": 1.668, "bond_order": 0.73}]}, {"point": "intermediate 1", "what": "an intermediate with the bond whole, after the oxidant has split", "molecules": "SiH₆PO₂⁺ + C₂H₃O₂⁻ + 3 H₂O", "free_energy_at_25_C_kJ_per_mol": {"ωB97M-V": -284.4, "PBE0-D3(BJ)": -287.7, "r²SCAN-D4": -287.7, "LC-ωPBE-D3(BJ)": -300.4, "ωB97M-V in C-PCM": -280.4}, "energy_without_thermal_terms_by_ωB97M-V_kJ_per_mol": -338.6, "centre": "Si2", "centre's_charge": 1.02, "centre's_neighbours": [{"atoms": "Si2–P3", "group": "PH₂(O), which leaves", "length_ang": 2.295, "bond_order": 0.8, "charge": 0.93}, {"atoms": "Si2–O1", "group": "OH", "length_ang": 1.635, "bond_order": 0.81, "charge": -0.91, "hydrogen_bonds_accepted": 1, "angle_from_the_leaving_atom": 107}, {"atoms": "Si2–H13", "group": "H", "length_ang": 1.474, "bond_order": 0.9, "charge": -0.14, "angle_from_the_leaving_atom": 108}, {"atoms": "Si2–H14", "group": "H", "length_ang": 1.479, "bond_order": 0.9, "charge": -0.16, "angle_from_the_leaving_atom": 105}]}, {"point": "saddle 2", "what": "Between the two ends of its descents, Si2–O8 forms.", "unstable_mode_per_cm": "49i", "that_mode_mostly_changes": ["Si2–O8"], "free_energy_at_25_C_kJ_per_mol": {"ωB97M-V": -268.5, "PBE0-D3(BJ)": -267.8, "r²SCAN-D4": -267.0, "LC-ωPBE-D3(BJ)": -282.2, "ωB97M-V in C-PCM": -263.9}, "energy_without_thermal_terms_by_ωB97M-V_kJ_per_mol": -326.7, "centre": "Si2", "centre's_charge": 1.02, "centre's_neighbours": [{"atoms": "Si2–P3", "group": "PH₂(O)(O), which leaves", "length_ang": 2.296, "bond_order": 0.82, "charge": 0.94}, {"atoms": "Si2–O1", "group": "OH", "length_ang": 1.653, "bond_order": 0.76, "charge": -0.87, "hydrogen_bonds_accepted": 1, "angle_from_the_leaving_atom": 110}, {"atoms": "Si2–O8", "group": "O(C)", "length_ang": 2.828, "bond_order": 0.06, "charge": -0.67, "hydrogen_bonds_accepted": 1, "angle_from_the_leaving_atom": 76}, {"atoms": "Si2–H13", "group": "H", "length_ang": 1.471, "bond_order": 0.9, "charge": -0.15, "angle_from_the_leaving_atom": 111}, {"atoms": "Si2–H14", "group": "H", "length_ang": 1.479, "bond_order": 0.91, "charge": -0.15, "angle_from_the_leaving_atom": 103}]}, {"point": "intermediate 2", "what": "an adduct, after the oxidant has split", "molecules": "SiC₂H₉PO₄ + 3 H₂O", "free_energy_at_25_C_kJ_per_mol": {"ωB97M-V": -332.4, "PBE0-D3(BJ)": -326.2, "r²SCAN-D4": -324.2, "LC-ωPBE-D3(BJ)": -336.0, "ωB97M-V in C-PCM": -335.1}, "energy_without_thermal_terms_by_ωB97M-V_kJ_per_mol": -393.8, "centre": "Si2", "centre's_charge": 1.2, "centre's_neighbours": [{"atoms": "Si2–P3", "group": "PH₂(O), which leaves", "length_ang": 2.653, "bond_order": 0.42, "charge": 0.72}, {"atoms": "Si2–O1", "group": "OH", "length_ang": 1.664, "bond_order": 0.73, "charge": -0.9, "hydrogen_bonds_accepted": 1, "angle_from_the_leaving_atom": 86}, {"atoms": "Si2–O5", "group": "O(C)", "length_ang": 1.784, "bond_order": 0.51, "charge": -0.66, "hydrogen_bonds_accepted": 0, "angle_from_the_leaving_atom": 175}, {"atoms": "Si2–H13", "group": "H", "length_ang": 1.474, "bond_order": 0.86, "charge": -0.2, "angle_from_the_leaving_atom": 83}, {"atoms": "Si2–H14", "group": "H", "length_ang": 1.474, "bond_order": 0.87, "charge": -0.18, "angle_from_the_leaving_atom": 81}]}, {"point": "held point 1", "what": "No lower saddle was found for this part, in which Si2–O5 breaks and H24 moves from O4 to O10. In its place this is the structure relaxed with Si2–O5 held apart, from which DFT falls to the bonded side when it's let go.", "force_left_on_that_bond_eV_per_ang": 0.03, "free_energy_at_25_C_kJ_per_mol": {"ωB97M-V": -260.1, "PBE0-D3(BJ)": -275.3, "r²SCAN-D4": -277.6, "LC-ωPBE-D3(BJ)": -279.2, "ωB97M-V in C-PCM": -253.8}, "energy_without_thermal_terms_by_ωB97M-V_kJ_per_mol": -318.1, "centre": "Si2", "centre's_charge": 0.99, "centre's_neighbours": [{"atoms": "Si2–P3", "group": "PH₂(O), which leaves", "length_ang": 2.306, "bond_order": 0.83, "charge": 1.0}, {"atoms": "Si2–O1", "group": "OH", "length_ang": 1.638, "bond_order": 0.8, "charge": -0.92, "hydrogen_bonds_accepted": 1, "angle_from_the_leaving_atom": 104}, {"atoms": "Si2–O5", "group": "O(C)", "length_ang": 3.369, "bond_order": 0, "charge": -0.7, "hydrogen_bonds_accepted": 0, "angle_from_the_leaving_atom": 172}, {"atoms": "Si2–H13", "group": "H", "length_ang": 1.479, "bond_order": 0.9, "charge": -0.16, "angle_from_the_leaving_atom": 106}, {"atoms": "Si2–H14", "group": "H", "length_ang": 1.48, "bond_order": 0.9, "charge": -0.16, "angle_from_the_leaving_atom": 106}]}, {"point": "intermediate 3", "what": "an intermediate with the bond whole, after the oxidant has split", "molecules": "SiH₅PO₂ + C₂H₄O₂ + 3 H₂O", "free_energy_at_25_C_kJ_per_mol": {"ωB97M-V": -300.2, "PBE0-D3(BJ)": -308.3, "r²SCAN-D4": -307.0, "LC-ωPBE-D3(BJ)": -316.0, "ωB97M-V in C-PCM": -296.4}, "energy_without_thermal_terms_by_ωB97M-V_kJ_per_mol": -363.6, "centre": "Si2", "centre's_charge": 0.99, "centre's_neighbours": [{"atoms": "Si2–P3", "group": "PH₂(O), which leaves", "length_ang": 2.301, "bond_order": 0.81, "charge": 0.99}, {"atoms": "Si2–O1", "group": "OH", "length_ang": 1.631, "bond_order": 0.82, "charge": -0.93, "hydrogen_bonds_accepted": 0, "angle_from_the_leaving_atom": 109}, {"atoms": "Si2–H13", "group": "H", "length_ang": 1.478, "bond_order": 0.92, "charge": -0.15, "angle_from_the_leaving_atom": 107}, {"atoms": "Si2–H14", "group": "H", "length_ang": 1.483, "bond_order": 0.88, "charge": -0.17, "angle_from_the_leaving_atom": 105}]}, {"point": "saddle 3", "what": "Between the two ends of its descents, Si2–O5 forms.", "unstable_mode_per_cm": "40i", "that_mode_mostly_changes": ["Si2–O5"], "free_energy_at_25_C_kJ_per_mol": {"ωB97M-V": -284.7, "PBE0-D3(BJ)": -285.5, "r²SCAN-D4": -284.2, "LC-ωPBE-D3(BJ)": -299.2, "ωB97M-V in C-PCM": -281.3}, "energy_without_thermal_terms_by_ωB97M-V_kJ_per_mol": -340.5, "centre": "Si2", "centre's_charge": 0.99, "centre's_neighbours": [{"atoms": "Si2–P3", "group": "PH₂(O), which leaves", "length_ang": 2.286, "bond_order": 0.84, "charge": 1.0}, {"atoms": "Si2–O1", "group": "OH", "length_ang": 1.647, "bond_order": 0.77, "charge": -0.9, "hydrogen_bonds_accepted": 0, "angle_from_the_leaving_atom": 106}, {"atoms": "Si2–O5", "group": "O(C)", "length_ang": 3.2, "bond_order": 0, "charge": -0.62, "hydrogen_bonds_accepted": 0, "angle_from_the_leaving_atom": 155}, {"atoms": "Si2–H13", "group": "H", "length_ang": 1.475, "bond_order": 0.9, "charge": -0.16, "angle_from_the_leaving_atom": 105}, {"atoms": "Si2–H14", "group": "H", "length_ang": 1.474, "bond_order": 0.9, "charge": -0.16, "angle_from_the_leaving_atom": 104}], "other_imaginary_modes_counted_as_real_per_cm": ["36i"]}, {"point": "intermediate 4", "what": "an adduct, after the oxidant has split", "molecules": "SiC₂H₈PO₄⁻ + H₃O⁺ + 2 H₂O", "free_energy_at_25_C_kJ_per_mol": {"ωB97M-V": -301.4, "PBE0-D3(BJ)": -305.7, "r²SCAN-D4": -308.9, "LC-ωPBE-D3(BJ)": -314.6, "ωB97M-V in C-PCM": -293.7}, "energy_without_thermal_terms_by_ωB97M-V_kJ_per_mol": -370.7, "centre": "Si2", "centre's_charge": 1.11, "centre's_neighbours": [{"atoms": "Si2–P3", "group": "PH₂(O), which leaves", "length_ang": 2.424, "bond_order": 0.61, "charge": 0.86}, {"atoms": "Si2–O1", "group": "OH", "length_ang": 1.671, "bond_order": 0.71, "charge": -0.91, "hydrogen_bonds_accepted": 0, "angle_from_the_leaving_atom": 90}, {"atoms": "Si2–O5", "group": "O(C)", "length_ang": 1.856, "bond_order": 0.42, "charge": -0.66, "hydrogen_bonds_accepted": 0, "angle_from_the_leaving_atom": 179}, {"atoms": "Si2–H13", "group": "H", "length_ang": 1.483, "bond_order": 0.85, "charge": -0.21, "angle_from_the_leaving_atom": 87}, {"atoms": "Si2–H14", "group": "H", "length_ang": 1.482, "bond_order": 0.85, "charge": -0.21, "angle_from_the_leaving_atom": 87}]}, {"point": "saddle 4", "what": "Between the two ends of its descents, Si2–P3 breaks, H25 moves from O11 to O4 and H26 moves from O9 to O11.", "unstable_mode_per_cm": "594i", "that_mode_mostly_changes": ["O9–H26", "O11–H26"], "free_energy_at_25_C_kJ_per_mol": {"ωB97M-V": -303.9, "PBE0-D3(BJ)": -308.9, "r²SCAN-D4": -313.5, "LC-ωPBE-D3(BJ)": -317.5, "ωB97M-V in C-PCM": -296.6}, "energy_without_thermal_terms_by_ωB97M-V_kJ_per_mol": -365.5, "note": "By ωB97M-V, with the thermal terms, it lies under a neighbouring minimum, and so is no barrier from that side.", "centre": "Si2", "centre's_charge": 1.12, "centre's_neighbours": [{"atoms": "Si2–P3", "group": "PH₂(O), which leaves", "length_ang": 2.444, "bond_order": 0.59, "charge": 0.84}, {"atoms": "Si2–O1", "group": "OH", "length_ang": 1.671, "bond_order": 0.71, "charge": -0.92, "hydrogen_bonds_accepted": 0, "angle_from_the_leaving_atom": 89}, {"atoms": "Si2–O5", "group": "O(C)", "length_ang": 1.842, "bond_order": 0.44, "charge": -0.67, "hydrogen_bonds_accepted": 0, "angle_from_the_leaving_atom": 180}, {"atoms": "Si2–H13", "group": "H", "length_ang": 1.482, "bond_order": 0.85, "charge": -0.21, "angle_from_the_leaving_atom": 87}, {"atoms": "Si2–H14", "group": "H", "length_ang": 1.481, "bond_order": 0.85, "charge": -0.21, "angle_from_the_leaving_atom": 87}], "other_changing_bonds": [{"atoms": "O4–H25", "length_ang": 1.503, "bond_order": 0.21}, {"atoms": "O9–H26", "length_ang": 1.237, "bond_order": 0.4}, {"atoms": "O11–H25", "length_ang": 1.04, "bond_order": 0.63}, {"atoms": "O11–H26", "length_ang": 1.186, "bond_order": 0.44}]}, {"point": "the products' complex", "molecules": "C₂H₄O₂ + SiH₄O₂ + H₃PO + 2 H₂O", "free_energy_at_25_C_kJ_per_mol": {"ωB97M-V": -400.7, "PBE0-D3(BJ)": -389.9, "r²SCAN-D4": -400.0, "LC-ωPBE-D3(BJ)": -408.5, "ωB97M-V in C-PCM": -399.3}, "energy_without_thermal_terms_by_ωB97M-V_kJ_per_mol": -457.9, "centre": "Si2", "centre's_charge": 1.39, "centre's_neighbours": [{"atoms": "Si2–P3", "group": "PH₃(O), which leaves", "length_ang": 4.435, "bond_order": 0, "charge": 1.26}, {"atoms": "Si2–O1", "group": "OH", "length_ang": 1.64, "bond_order": 0.79, "charge": -0.94, "hydrogen_bonds_accepted": 0}, {"atoms": "Si2–O11", "group": "OH", "length_ang": 1.653, "bond_order": 0.74, "charge": -0.9, "hydrogen_bonds_accepted": 1}, {"atoms": "Si2–H13", "group": "H", "length_ang": 1.481, "bond_order": 0.87, "charge": -0.21}, {"atoms": "Si2–H14", "group": "H", "length_ang": 1.48, "bond_order": 0.88, "charge": -0.2}]}], "barrier": {"at_25_C_kJ_per_mol": {"ωB97M-V": 93.5, "PBE0-D3(BJ)": 74.1, "r²SCAN-D4": 46.6, "LC-ωPBE-D3(BJ)": 110.4, "ωB97M-V in C-PCM": 92.1}, "range_over_the_methods_kJ_per_mol": 63.8, "that_range_as_percent_of_ωB97M-V's_barrier": 68, "by_ωB97M-V_it_runs": "from the separate reactants to saddle 1", "its_parts_by_ωB97M-V_kJ_per_mol": {"energy_in_a_vacuum": 32.5, "the_continuum": 11.5, "zero_point_energy": 1.3, "thermal_enthalpy": 1.3, "minus_T_times_entropy": 46.9}, "the_same_rise_by_the_structures'_B3LYP-D4_kJ_per_mol": 58.4}, "rates": [{"celsius": 25, "barrier_by_ωB97M-V_kJ_per_mol": 93.5, "log10_of_the_rate_per_second_with_1_mol_per_L_of_etchant": {"ωB97M-V": -3.6, "PBE0-D3(BJ)": -0.2, "r²SCAN-D4": 4.6, "LC-ωPBE-D3(BJ)": -6.6, "ωB97M-V in C-PCM": -3.3}, "log10_of_the_dilute_rate_constant_from_the_separate_reactants_by_ωB97M-V_L_per_mol_s": -3.6}, {"celsius": 80, "barrier_by_ωB97M-V_kJ_per_mol": 102.8, "log10_of_the_rate_per_second_with_1_mol_per_L_of_etchant": {"ωB97M-V": -2.3, "PBE0-D3(BJ)": 0.5, "r²SCAN-D4": 4.6, "LC-ωPBE-D3(BJ)": -4.8, "ωB97M-V in C-PCM": -2.1}}], "another_path": {"mechanism": "oxidation in several steps", "points": ["the reactants' complex", {"point": "saddle 5", "what": "Between the two ends of its descents, P3–O4 forms, O4–O5 breaks, H17 moves from O4 to O9 and H22 moves from O9 to O5.", "unstable_mode_per_cm": "487i", "that_mode_mostly_changes": ["O4–O5", "P3–O4"], "free_energy_at_25_C_kJ_per_mol": {"ωB97M-V": 93.9, "PBE0-D3(BJ)": 74.6, "r²SCAN-D4": 46.7, "LC-ωPBE-D3(BJ)": 111.1, "ωB97M-V in C-PCM": 92.4}, "energy_without_thermal_terms_by_ωB97M-V_kJ_per_mol": 44.0, "centre": "Si2", "centre's_charge": 1.02, "centre's_neighbours": [{"atoms": "Si2–P3", "group": "PH₂(O), which leaves", "length_ang": 2.277, "bond_order": 0.91, "charge": -0.03}, {"atoms": "Si2–O1", "group": "OH", "length_ang": 1.647, "bond_order": 0.78, "charge": -0.94, "hydrogen_bonds_accepted": 0, "angle_from_the_leaving_atom": 109}, {"atoms": "Si2–H13", "group": "H", "length_ang": 1.48, "bond_order": 0.91, "charge": -0.16, "angle_from_the_leaving_atom": 112}, {"atoms": "Si2–H14", "group": "H", "length_ang": 1.484, "bond_order": 0.89, "charge": -0.18, "angle_from_the_leaving_atom": 106}], "other_changing_bonds": [{"atoms": "P3–O4", "length_ang": 2.405, "bond_order": 0.24}, {"atoms": "O4–O5", "length_ang": 1.667, "bond_order": 0.72}]}, "intermediate 3", "saddle 3", "intermediate 4", "saddle 4", "the products' complex"], "barrier_at_25_C_kJ_per_mol": {"ωB97M-V": 93.9, "PBE0-D3(BJ)": 74.6, "r²SCAN-D4": 46.7, "LC-ωPBE-D3(BJ)": 111.1, "ωB97M-V in C-PCM": 92.4}}, "a_third_path": {"mechanism": "oxidation in several steps", "points": ["the reactants' complex", {"point": "saddle 6", "what": "Between the two ends of its descents, Si2–O4 forms and H22 moves from O4 to O11.", "unstable_mode_per_cm": "120i", "that_mode_mostly_changes": ["O4–H22", "Si2–O4", "O11–H22"], "free_energy_at_25_C_kJ_per_mol": {"ωB97M-V": 81.4, "PBE0-D3(BJ)": 76.2, "r²SCAN-D4": 66.2, "LC-ωPBE-D3(BJ)": 80.5, "ωB97M-V in C-PCM": 89.3}, "energy_without_thermal_terms_by_ωB97M-V_kJ_per_mol": 25.6, "centre": "Si2", "centre's_charge": 1.01, "centre's_neighbours": [{"atoms": "Si2–P3", "group": "PH₂, which leaves", "length_ang": 2.273, "bond_order": 0.94, "charge": -0.2}, {"atoms": "Si2–O1", "group": "OH", "length_ang": 1.698, "bond_order": 0.67, "charge": -0.88, "hydrogen_bonds_accepted": 1, "angle_from_the_leaving_atom": 123}, {"atoms": "Si2–O4", "group": "O(O)", "length_ang": 2.023, "bond_order": 0.3, "charge": -0.46, "hydrogen_bonds_accepted": 1, "angle_from_the_leaving_atom": 90}, {"atoms": "Si2–H13", "group": "H", "length_ang": 1.492, "bond_order": 0.85, "charge": -0.21, "angle_from_the_leaving_atom": 115}, {"atoms": "Si2–H14", "group": "H", "length_ang": 1.525, "bond_order": 0.81, "charge": -0.26, "angle_from_the_leaving_atom": 95}], "other_changing_bonds": [{"atoms": "O4–H22", "length_ang": 1.343, "bond_order": 0.3}, {"atoms": "O11–H22", "length_ang": 1.106, "bond_order": 0.53}]}, {"point": "intermediate 5", "what": "an adduct", "molecules": "SiC₂H₈PO₄⁻ + H₃O⁺ + 2 H₂O", "free_energy_at_25_C_kJ_per_mol": {"ωB97M-V": 74.6, "PBE0-D3(BJ)": 70.7, "r²SCAN-D4": 56.1, "LC-ωPBE-D3(BJ)": 79.6, "ωB97M-V in C-PCM": 80.7}, "energy_without_thermal_terms_by_ωB97M-V_kJ_per_mol": 9.7, "centre": "Si2", "centre's_charge": 1.04, "centre's_neighbours": [{"atoms": "Si2–P3", "group": "PH₂, which leaves", "length_ang": 2.301, "bond_order": 0.88, "charge": -0.21}, {"atoms": "Si2–O1", "group": "OH", "length_ang": 1.727, "bond_order": 0.62, "charge": -0.85, "hydrogen_bonds_accepted": 1, "angle_from_the_leaving_atom": 129}, {"atoms": "Si2–O4", "group": "O(O)", "length_ang": 1.868, "bond_order": 0.4, "charge": -0.52, "hydrogen_bonds_accepted": 1, "angle_from_the_leaving_atom": 84}, {"atoms": "Si2–H13", "group": "H", "length_ang": 1.491, "bond_order": 0.86, "charge": -0.22, "angle_from_the_leaving_atom": 116}, {"atoms": "Si2–H14", "group": "H", "length_ang": 1.536, "bond_order": 0.79, "charge": -0.28, "angle_from_the_leaving_atom": 89}]}, {"point": "saddle 7", "what": "Between the two ends of its descents, P3–O4 forms, Si2–P3 breaks and O4–O5 breaks.", "unstable_mode_per_cm": "424i", "that_mode_mostly_changes": ["O4–O5", "P3–O4"], "free_energy_at_25_C_kJ_per_mol": {"ωB97M-V": 99.1, "PBE0-D3(BJ)": 84.1, "r²SCAN-D4": 50.2, "LC-ωPBE-D3(BJ)": 116.5, "ωB97M-V in C-PCM": 105.6}, "energy_without_thermal_terms_by_ωB97M-V_kJ_per_mol": 36.3, "centre": "Si2", "centre's_charge": 1.09, "centre's_neighbours": [{"atoms": "Si2–P3", "group": "PH₂, which leaves", "length_ang": 2.374, "bond_order": 0.74, "charge": -0.18}, {"atoms": "Si2–O1", "group": "OH", "length_ang": 1.731, "bond_order": 0.61, "charge": -0.86, "hydrogen_bonds_accepted": 1, "angle_from_the_leaving_atom": 140}, {"atoms": "Si2–O4", "group": "O(O)", "length_ang": 1.766, "bond_order": 0.51, "charge": -0.54, "hydrogen_bonds_accepted": 1, "angle_from_the_leaving_atom": 77}, {"atoms": "Si2–H13", "group": "H", "length_ang": 1.487, "bond_order": 0.87, "charge": -0.22, "angle_from_the_leaving_atom": 109}, {"atoms": "Si2–H14", "group": "H", "length_ang": 1.522, "bond_order": 0.79, "charge": -0.26, "angle_from_the_leaving_atom": 84}], "other_changing_bonds": [{"atoms": "P3–O4", "length_ang": 2.617, "bond_order": 0.15}, {"atoms": "O4–O5", "length_ang": 1.612, "bond_order": 0.78}]}, "the products' complex"], "barrier_at_25_C_kJ_per_mol": {"ωB97M-V": 99.1, "PBE0-D3(BJ)": 84.1, "r²SCAN-D4": 66.2, "LC-ωPBE-D3(BJ)": 116.5, "ωB97M-V in C-PCM": 105.6}}, "net_reaction": {"about": "That bond's reaction with the neutral reagent, between separate molecules in the continuum with no explicit water, each at 1 mol/L but for water, which is pure. The path's own products may differ from these, as by taking up water. Against eight measured equilibria, ωB97M-V's net reactions are 28 kJ/mol (109%) too favourable for the four in which HF replaces a borate's OH, and 6 (47%) off on average for the rest.", "smiles": "CC(=O)OO + O[SiH2]P >> CC(=O)O + O[SiH2]OP", "free_energy_at_25_C_kJ_per_mol": {"ωB97M-V": -402.3, "PBE0-D3(BJ)": -377.8, "r²SCAN-D4": -377.5, "LC-ωPBE-D3(BJ)": -394.1, "CCSD(T)": -405.0, "ωB97M-V in C-PCM": -403.8}, "energy_without_thermal_terms_by_ωB97M-V_kJ_per_mol": -408.1}, "other_saddles_or_held_points": {"about": "These are the structures' own B3LYP-D4 energies, with no thermal terms, above the reactants' complex. None is on the paths above.", "list": [{"between": ["the products' complex", "intermediate 3"], "is_a_saddle": true, "energy_kJ_per_mol": -321.2, "changing_bonds_ang": ["Si–P 2.30", "Si–O 2.85", "O–H 1.49", "O–H 1.04"]}, {"between": ["the products' complex", "an adduct, after the oxidant has split"], "is_a_saddle": true, "energy_kJ_per_mol": -320.6, "changing_bonds_ang": ["Si–P 2.48", "O–H 1.17", "O–H 1.25"]}, {"between": ["intermediate 3", "an adduct, after the oxidant has split"], "is_a_saddle": true, "energy_kJ_per_mol": -314.0, "changing_bonds_ang": ["Si–O 2.27"]}, {"between": ["the products' complex", "intermediate 2"], "is_a_saddle": true, "energy_kJ_per_mol": -294.1, "changing_bonds_ang": ["Si–P 2.39", "O–H 2.82", "O–H 3.75", "O–H 1.44", "O–H 1.06"]}]}, "starts_in_the_search": 8785, "doubts": ["Some of these results are doubtful; see the notes after them."], "series": ["SiH₂(OH) bound to a dopant, in which what changes is the group that leaves", "SiH₂(OH)–PH₂ with each etchant"], "structures_ang": {"the separate cluster": ["O -0.618 0.122 1.534", "Si -0.725 0.323 -0.113", "P 1.170 -0.097 -1.269", "H -0.340 -0.743 1.875", "H -1.784 -0.552 -0.681", "H -1.094 1.745 -0.291", "H 2.025 0.583 -0.359", "H 1.367 -1.383 -0.695"], "the reactants' complex": ["O -0.389 0.742 -2.322", "Si -1.533 1.795 -1.741", "P -1.502 2.097 0.498", "O 1.626 -1.879 -0.029", "O 0.973 -1.589 1.209", "C 1.287 -0.374 1.706", "C 0.647 -0.181 3.047", "O 2.011 0.420 1.140", "O 2.144 1.002 -1.594", "O -2.244 -1.974 0.652", "O -0.510 -1.844 -1.555", "H 0.571 0.896 -2.073", "H -2.840 1.216 -2.128", "H -1.373 3.134 -2.365", "H -1.309 0.724 0.801", "H -0.123 2.435 0.544", "H -0.561 -2.459 -2.303", "H -0.230 -0.828 3.174", "H 1.393 -0.434 3.818", "H 0.371 0.876 3.159", "H 2.157 0.733 -0.649", "H 2.460 1.918 -1.599", "H -1.667 -1.639 1.355", "H -1.675 -1.951 -0.148", "H 0.835 -1.908 -0.658", "H -0.521 -0.930 -1.940"], "saddle 1": ["O 2.677 -2.320 -1.151", "Si 3.121 -0.810 -1.634", "P 2.326 0.723 -0.151", "O 0.238 1.262 0.920", "O -1.148 1.698 1.738", "C -2.211 1.705 0.967", "C -3.435 2.222 1.686", "O -2.239 1.349 -0.209", "O 0.069 -1.241 1.844", "O -0.769 -0.252 -1.900", "O 0.048 -2.452 -0.610", "H 1.710 -2.466 -0.965", "H 4.600 -0.807 -1.704", "H 2.539 -0.441 -2.949", "H 2.580 1.901 -0.893", "H 3.424 0.815 0.738", "H 0.232 0.314 1.268", "H -3.260 2.370 2.758", "H -4.260 1.511 1.528", "H -3.716 3.182 1.224", "H 0.870 -1.516 2.314", "H 0.056 -1.782 1.017", "H -1.225 0.345 -1.260", "H -1.404 -0.379 -2.621", "H -0.337 -1.697 -1.136", "H -0.483 -3.235 -0.820"], "intermediate 1": ["O -1.667 -0.394 -0.156", "Si -1.293 -1.103 1.268", "P 0.616 -0.095 2.046", "O 0.377 0.764 3.364", "O 1.174 -1.518 -0.017", "C 1.201 -1.215 -1.241", "C 2.391 -1.616 -2.084", "O 0.258 -0.577 -1.817", "O -2.029 2.341 0.384", "O -1.487 2.486 3.046", "O 0.364 0.174 -4.437", "H -0.381 1.461 3.281", "H -1.076 -2.561 1.263", "H -2.338 -0.718 2.241", "H 1.625 -0.985 2.419", "H 1.154 0.757 1.073", "H -0.935 -0.442 -0.879", "H 3.123 -2.189 -1.502", "H 2.051 -2.211 -2.946", "H 2.870 -0.707 -2.484", "H 0.949 -0.452 -4.889", "H -1.930 1.409 0.086", "H -1.715 2.450 2.078", "H -1.358 2.834 -0.114", "H -2.300 2.235 3.512", "H 0.358 -0.127 -3.494"], "saddle 2": ["O -1.757 0.086 -0.260", "Si -1.177 -1.117 0.714", "P 0.669 -0.373 1.858", "O 0.100 0.440 3.131", "O 1.834 -1.602 0.238", "C 1.634 -1.296 -0.976", "C 2.553 -1.862 -2.036", "O 0.685 -0.538 -1.334", "O -2.943 2.352 0.833", "O -0.987 2.752 2.667", "O 0.268 0.164 -3.923", "H -0.344 1.336 2.940", "H -0.898 -2.399 0.048", "H -2.188 -1.261 1.784", "H 1.417 -1.344 2.519", "H 1.478 0.550 1.195", "H -1.129 0.287 -0.980", "H 3.331 -2.502 -1.601", "H 1.958 -2.442 -2.759", "H 3.022 -1.034 -2.590", "H 0.725 -0.484 -4.479", "H -2.571 1.576 0.358", "H -1.732 2.665 2.015", "H -3.019 3.049 0.164", "H -1.385 3.124 3.469", "H 0.456 -0.125 -2.994"], "intermediate 2": ["O 0.150 -1.458 -0.181", "Si 1.458 -0.432 -0.124", "P 2.145 -1.761 2.067", "O 1.084 -1.934 3.288", "O 1.152 0.498 -1.615", "C 0.093 0.621 -2.377", "C 0.237 1.605 -3.499", "O -0.948 -0.022 -2.177", "O -2.814 1.167 -0.369", "O -1.272 -1.446 2.254", "O -1.589 1.271 2.084", "H -0.476 -1.178 -0.892", "H 1.406 0.717 0.799", "H 2.783 -0.916 -0.551", "H 2.679 -3.063 1.901", "H 3.257 -1.181 2.720", "H -0.700 1.640 1.964", "H -0.650 1.595 -4.143", "H 0.376 2.610 -3.070", "H 1.139 1.371 -4.083", "H -2.210 0.766 -1.026", "H -3.065 2.021 -0.752", "H -0.957 -1.588 1.335", "H 0.141 -1.739 2.975", "H -1.417 -0.466 2.286", "H -2.002 1.304 1.185"], "held point 1": ["O 0.509 -1.353 -0.070", "Si 2.082 -1.087 0.298", "P 2.264 -1.825 2.475", "O 1.044 -1.508 3.342", "O 1.440 0.247 -2.728", "C 0.264 0.642 -2.603", "C -0.289 1.746 -3.480", "O -0.547 0.160 -1.721", "O -2.565 1.493 -0.550", "O -1.113 -1.412 1.982", "O -2.318 0.808 2.032", "H 0.064 -0.727 -0.813", "H 2.448 0.346 0.324", "H 3.046 -1.886 -0.491", "H 2.557 -3.206 2.446", "H 3.452 -1.281 3.007", "H -1.797 1.489 2.486", "H -1.275 1.462 -3.875", "H -0.432 2.648 -2.862", "H 0.395 1.983 -4.305", "H -1.827 1.048 -1.047", "H -2.454 2.440 -0.722", "H -0.620 -1.429 1.099", "H -0.333 -1.432 2.653", "H -1.594 -0.484 2.036", "H -2.400 1.117 1.084"], "intermediate 3": ["O 0.897 -2.010 -1.898", "Si 1.108 -0.503 -2.483", "P 1.963 0.847 -0.827", "O 2.905 0.148 0.145", "O -1.470 1.538 1.048", "C -1.972 0.945 -0.018", "C -2.377 1.894 -1.107", "O -2.071 -0.277 -0.116", "O 1.641 -1.249 2.059", "O -0.583 0.035 2.973", "O -0.300 -2.327 0.407", "H 0.417 -2.158 -1.020", "H 2.118 -0.554 -3.561", "H -0.133 0.170 -2.938", "H 0.875 1.466 -0.176", "H 2.565 1.945 -1.483", "H 2.183 -0.745 1.395", "H -2.989 1.380 -1.858", "H -1.460 2.273 -1.587", "H -2.915 2.757 -0.690", "H 0.252 -0.424 2.701", "H 2.265 -1.715 2.635", "H -1.199 -0.679 3.200", "H -1.153 0.879 1.757", "H 0.387 -2.042 1.053", "H -0.954 -1.594 0.392"], "saddle 3": ["O -0.532 -1.859 -2.544", "Si -0.136 -0.589 -1.572", "P 1.540 0.532 -2.648", "O 1.935 1.778 -1.857", "O -2.318 -1.053 0.722", "C -1.769 -1.473 1.735", "C -2.050 -2.819 2.342", "O -0.850 -0.783 2.390", "O 0.021 1.521 1.556", "O -0.236 3.125 -0.726", "O 2.674 1.362 0.779", "H -1.193 -2.504 -2.245", "H 0.447 -1.000 -0.281", "H -1.209 0.412 -1.440", "H 1.126 0.826 -3.965", "H 2.624 -0.346 -2.865", "H -0.621 0.106 1.954", "H -1.160 -3.457 2.211", "H -2.912 -3.290 1.855", "H -2.227 -2.720 3.423", "H -0.262 2.071 0.791", "H 0.003 4.037 -0.500", "H 3.066 0.477 0.831", "H 0.567 2.750 -1.157", "H 2.485 1.499 -0.180", "H 0.987 1.397 1.389"], "intermediate 4": ["O -0.783 -1.369 -2.545", "Si -0.336 -0.576 -1.144", "P 0.553 1.253 -2.462", "O 1.144 2.354 -1.529", "O -1.010 -1.970 -0.120", "C -0.992 -2.021 1.177", "C -1.602 -3.260 1.774", "O -0.512 -1.127 1.898", "O -0.387 3.041 0.563", "O 0.675 1.186 1.939", "O 2.718 1.461 0.451", "H -1.214 -2.228 -2.415", "H 1.027 -0.741 -0.584", "H -1.244 0.410 -0.511", "H -0.371 1.862 -3.353", "H 1.543 0.885 -3.412", "H -1.320 2.916 0.330", "H -1.048 -4.142 1.416", "H -2.640 -3.362 1.422", "H -1.578 -3.224 2.870", "H 0.126 2.842 -0.273", "H 0.122 1.916 1.455", "H 3.142 0.636 0.167", "H 0.216 0.290 1.829", "H 2.207 1.785 -0.346", "H 1.562 1.185 1.403"], "saddle 4": ["O -0.379 -2.002 -2.239", "Si -0.150 -0.925 -0.982", "P 1.204 0.458 -2.473", "O 1.724 1.728 -1.717", "O -1.174 -1.969 0.137", "C -1.444 -1.683 1.379", "C -2.292 -2.703 2.090", "O -1.044 -0.656 1.949", "O 0.309 1.654 1.674", "O -0.325 3.091 -0.484", "O 2.502 1.442 0.681", "H -0.931 -2.771 -2.027", "H 1.049 -1.024 -0.115", "H -1.032 0.255 -0.834", "H 0.549 0.902 -3.652", "H 2.315 -0.183 -3.084", "H -0.185 0.790 1.692", "H -1.777 -3.677 2.074", "H -3.242 -2.829 1.548", "H -2.488 -2.401 3.126", "H -0.094 2.216 0.951", "H -0.099 4.030 -0.398", "H 2.879 0.555 0.803", "H 0.416 2.687 -1.004", "H 2.255 1.529 -0.325", "H 1.451 1.486 1.230"], "the products' complex": ["O 1.644 1.628 -1.852", "Si 0.905 0.448 -2.719", "P 2.072 0.043 1.541", "O 1.719 1.321 0.811", "O -1.107 -0.655 1.169", "C -1.001 -1.810 0.772", "C -1.060 -3.015 1.665", "O -0.791 -2.107 -0.504", "O -0.663 2.676 1.013", "O -2.100 1.928 -1.168", "O -0.544 0.004 -2.060", "H 1.886 -1.121 0.778", "H 1.694 -0.806 -2.754", "H 0.731 1.010 -4.077", "H 3.415 -0.011 1.949", "H 1.330 -0.163 2.714", "H 0.199 2.198 0.972", "H -0.043 -3.431 1.755", "H -1.697 -3.794 1.221", "H -1.427 -2.738 2.661", "H -1.179 0.725 -1.753", "H 1.729 1.505 -0.870", "H -1.616 2.229 -0.353", "H -0.430 3.617 1.008", "H -0.713 -1.273 -1.066", "H -2.952 1.592 -0.851"], "saddle 5": ["O 2.891 -1.942 -1.476", "Si 3.186 -0.353 -1.789", "P 2.309 0.921 -0.117", "O 0.224 1.150 1.059", "O -1.167 1.377 1.949", "C -2.249 1.391 1.206", "C -3.487 1.727 2.005", "O -2.284 1.175 -0.004", "O 0.328 -1.448 1.688", "O -0.745 -0.095 -1.900", "O 0.298 -2.348 -0.893", "H 1.947 -2.191 -1.283", "H 4.655 -0.207 -1.895", "H 2.527 0.110 -3.037", "H 2.406 2.192 -0.731", "H 3.435 1.033 0.736", "H 0.299 0.171 1.296", "H -4.272 0.996 1.759", "H -3.833 2.723 1.687", "H -3.298 1.735 3.085", "H 0.271 -1.885 0.803", "H -0.485 -1.702 2.151", "H -1.224 0.383 -1.183", "H -1.394 -0.195 -2.613", "H -0.164 -1.572 -1.318", "H -0.174 -3.143 -1.185"], "saddle 6": ["O 2.214 0.347 -0.059", "Si 1.650 -0.064 -1.608", "P 1.272 -2.213 -2.244", "O -0.197 -0.001 -0.786", "O -0.425 -0.766 0.416", "C -1.570 -1.485 0.403", "C -2.454 -1.408 -0.799", "O -1.786 -2.144 1.405", "O 1.443 0.727 2.530", "O -0.653 2.381 2.321", "O -1.105 2.183 -0.155", "H 0.106 1.747 2.470", "H 0.935 0.973 -2.408", "H 3.005 0.034 -2.302", "H 2.550 -2.713 -1.879", "H 0.603 -2.714 -1.101", "H -1.394 2.031 2.840", "H -3.323 -2.058 -0.642", "H -1.898 -1.718 -1.695", "H -2.779 -0.370 -0.960", "H 1.673 0.540 1.585", "H -0.672 1.214 -0.465", "H -0.938 2.295 0.870", "H 3.180 0.420 -0.025", "H -0.622 2.893 -0.611", "H 1.184 -0.131 2.898"], "intermediate 5": ["O 2.096 0.791 0.319", "Si 2.122 -0.320 -1.003", "P 1.570 0.049 -3.206", "O 0.279 -0.527 -0.783", "O -0.045 -0.965 0.575", "C -1.177 -1.669 0.669", "C -1.882 -2.092 -0.576", "O -1.554 -1.906 1.813", "O -0.730 0.338 3.335", "O 0.131 1.911 1.472", "O -1.366 1.627 -0.598", "H 0.960 1.449 1.057", "H 2.349 -1.743 -0.621", "H 3.580 0.032 -1.338", "H 0.192 0.386 -3.176", "H 2.037 1.390 -3.228", "H -0.228 1.299 2.212", "H -1.186 -2.608 -1.252", "H -2.249 -1.200 -1.106", "H -2.724 -2.741 -0.310", "H -1.033 -0.499 2.916", "H -0.801 0.866 -0.886", "H -0.548 1.904 0.707", "H 2.948 1.225 0.473", "H -1.240 2.315 -1.270", "H -1.502 0.687 3.808"], "saddle 7": ["O 2.158 0.642 0.435", "Si 2.090 -0.194 -1.079", "P 1.241 0.108 -3.276", "O 0.362 -0.505 -0.888", "O -0.027 -1.017 0.590", "C -1.200 -1.618 0.635", "C -1.907 -1.973 -0.635", "O -1.651 -1.852 1.760", "O -0.859 0.285 3.376", "O 0.213 1.815 1.600", "O -1.279 1.678 -0.495", "H 1.023 1.326 1.188", "H 2.603 -1.583 -0.937", "H 3.309 0.542 -1.617", "H -0.169 -0.044 -3.298", "H 1.223 1.528 -3.206", "H -0.195 1.204 2.318", "H -1.233 -2.523 -1.308", "H -2.203 -1.050 -1.155", "H -2.796 -2.570 -0.402", "H -0.231 0.027 4.068", "H -0.742 0.931 -0.854", "H -0.453 1.865 0.825", "H 2.989 1.123 0.567", "H -1.165 2.407 -1.125", "H -1.102 -0.552 2.914"]}, "notes_on_the_results": {"doubts": ["The structures' own method gives a barrier 35 kJ/mol lower, so ωB97M-V's own saddle may lie elsewhere."]}, "run_times": ["search by a learned potential (OrbMol-v2) plus a model of solvation, 2 runs (26 atoms): 337 to 743 s each on 32 vCPUs (AMD EPYC, Intel Xeon).", "convergence of saddles, with the descents to their ends, by B3LYP-D4 in C-PCM water, in PySCF, 17 runs (26 atoms): 53 to 1,755 s each on 8 vCPUs (AMD EPYC, Intel Xeon).", "relaxation of the lowest candidates by B3LYP-D4 in C-PCM water, in PySCF, 8 runs (26 atoms): 87 to 626 s each on 8 vCPUs (AMD EPYC, Intel Xeon).", "vibrations by B3LYP-D4 in C-PCM water, in PySCF, 16 runs (18 to 26 atoms): 214 to 1,170 s each on 16 vCPUs (AMD EPYC, Intel Xeon).", "def2-TZVPD single points in PySCF, in four functionals in SMD water, and in ωB97M-V also in C-PCM and a vacuum, 26 runs (8 to 26 atoms): 44 to 1,398 s each on 4 vCPUs (AMD EPYC, Intel Xeon).", "search by a learned potential (OrbMol-v2) plus a model of solvation, 4 runs (8 to 9 atoms): 22 to 279 s each on 4 vCPUs (AMD EPYC).", "relaxation of the lowest candidates by B3LYP-D4 in C-PCM water, in PySCF, 5 runs (8 to 18 atoms): 30 to 246 s each on 4 vCPUs (AMD EPYC, Intel Xeon).", "vibrations by B3LYP-D4 in C-PCM water, in PySCF, 4 runs (8 to 9 atoms): 50 to 124 s each on 4 vCPUs (AMD EPYC, Intel Xeon).", "search by a learned potential (OrbMol-v2) plus a model of solvation, 2 runs (18 atoms): 284 to 634 s each on 16 vCPUs (AMD EPYC)."]}